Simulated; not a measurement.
{"property": "hyperfine couplings of a paramagnetic defect, as ESR and ENDOR would see them", "host": "crystalline InGaZnO₄, with Ga and Zn ordered in rows", "formula": "InGaZnO4", "defect": "N on a site of O next to a vacancy of In", "symbol": "N_O–v_In", "charge": -1, "spin_S": "1/2", "lies_on": "site 2 of In's 2 kinds (6 O at a mean 2.19 Å in the crystal) and site 2 of O's 4 kinds (1 Ga and 3 In at a mean 2.15 Å in the crystal)", "method": "Every coupling is calculated by DFT, and not measured, in the plane-wave PAW program VASP 6.6.1 (a patched build), with the tensors as in Szász, Hornos, Marsman and Gali (Phys. Rev. B 88, 075202). Each is under its method's name: the screened hybrid HSE06; DD-PBE0, an unscreened hybrid with a share of 1/ε∞ = 0.247 of exact exchange (with ε∞ from r²SCAN in our DFT code); the meta-GGA r²SCAN; or the GGA PBEsol. With less exact exchange a trapped carrier tends to spread further. The cell has 168 sites, on r²SCAN's lattice from our DFT code, with one mean-value k-point, a cutoff of 405 eV and the PAW files Ga_d_GW, In_d, N, O and Zn_GW. The starting structure and the spin came from an earlier search over sites, shapes and spins, in r²SCAN and HSE06 in our DFT code. HSE06 relaxed it at that spin, aiming at forces under 0.05 eV/Å. Each method was then made self-consistent at that one structure and spin, from HSE06's orbitals. To show the one k-point's error, which is probably smaller in the hybrids, PBEsol was also run on a 2×2×2 Monkhorst–Pack mesh. The contact term includes VASP's perturbative term for the core's polarisation at N and O, which VASP finds with a GGA's potential in every method. It leaves out the frozen core's polarisation at Ga, In and Zn. The calculation is scalar-relativistic, with no spin–orbit coupling, and so has no g shift and no orbital term. It has no vibrations either. Nuclear spins, moments and abundances are from EasySpin's table, after Stone (IAEA INDC(NDS)-0658 and 0650). For Zn the quadrupole moment is from Stone's later table (INDC(NDS)-0833).", "lab_check": "For nuclei other than transition-metal guests' own, the method passed its check against 73 measured couplings of 45 centres: HSE06's median error in a coupling's size was 7%, with 65 within 30%. DD-PBE0's was 7%, r²SCAN's 10% and PBEsol's 19%. HSE06's median error in 16 measured quadrupole couplings' sizes was 8%, and 58 of 71 centres had the point group of their source's model. Signs weren't checked, and many of the measured values were read from abstracts or from others' tables. Another 8 measured centres have no finished calculation.", "known_error": "In tests in HSE06 on a few centres, the largest coupling of the atom with the most spin changed by up to 7% in a cell twice as large (5 centres, in SiC, AlN, Si₃N₄ and HfO₂), by up to 3% with a higher cutoff and finer grids (9 centres), and by under 1% when relaxed further (10). In the first two of those tests, weaker couplings changed by up to 11% and 6%. All of those were at the Γ point. For five more centres in smaller cells of InGaZnO₄, In₂O₃ and ZnO, three of them at a mean-value point, the higher cutoff and finer grids changed none by over 4%. In narrower gaps the spin reaches further, and the errors are larger: for Se⁺ in Si, in PBEsol, 512 sites on a mesh changed the nearest Si's coupling by about 20%, and a weaker one by over a factor of two. Each PAW file was tested on a few small radicals or free ions, against all-electron X2C in PySCF in the same functional, with the coupling's operator by our own code. Each isotope below has VASP's error in a for the worst test with s-like spin, and for the worst with pure p or d spin, whose a comes from polarisation alone, where there was such a test. Those errors are percentages of the all-electron HSE06 value, and a positive one lies on the side away from zero. With p or d spin, much of r²SCAN's and PBEsol's difference from HSE06 in a is this error in the core's treatment, so b and the atoms' spins compare the functionals more fairly. The field gradients weren't tested in that way. Quadrupole couplings of B, Zn, Ga, Ge and In may be somewhat off. Searching 61 defects again, with three times the random moves, found a lower state at 7 of their 183 stable charges (4%).", "definitions": "Couplings are for H = S·A·I, with the state's whole spin S, and include the sign of the isotope's magnetic moment. The isotropic part a is the contact term. The axial part b is half of the dipolar principal value of largest size, so an axial tensor has a + 2b along its axis and a − b across it. At g = 2, 28.0 MHz splits a line by 1 mT. Vzz is the electric field gradient's principal value of largest size, and η is |Vxx − Vyy|/|Vzz|. In the methods other than HSE06, b and Vzz are from the principal values whose axes lie nearest to HSE06's. An atom's spin is the net spin, in electrons, of all the space that is nearer to it than to any other atom, so a vacancy's is shared among its neighbours. The parts by angular momentum are those within its PAW sphere, which misses much of a diffuse orbital and can take in some of a neighbour's. Places are in Å from the defect's middle. They and the axes are in the Cartesian frame of the primitive cell below. A small v is a vacancy.", "notes": ["In the search this charge was never the lowest, at any Fermi level in the gap, so it would be seen only out of equilibrium, as after light or irradiation."], "structure_in_HSE06": {"in_words": "One O lies between the sites, with 1 N at 1.35 Å, 1 Zn at 2.10 Å and 1 In at 2.31 Å. One N lies between the sites, with 1 O at 1.35 Å, 1 Ga at 2.00 Å and 1 In at 2.23 Å. A 6-fold site of In is empty, 1.91 Å from the O and 2.02 Å from the N. A 4-fold site of O is empty, 2.31 Å from the O and 1.04 Å from the N. A 4-fold site of O is empty, 1.09 Å from the O and 2.40 Å from the N. Those two atoms are 1.35 Å apart. A host's atom between the sites, with an empty site beside it, has sometimes just swung aside, with its bonds whole.", "atoms_as_element_x_y_z_spin": ["O 0.65 0.37 0.32 0.25", "N -0.69 0.43 0.39 0.70", "Ga -1.49 0.04 2.19 0.00", "Zn 1.61 0.05 2.16 0.00", "In -1.53 1.94 -1.01 0.00", "In 1.58 2.03 -0.99 0.00", "O -1.77 -1.88 -1.94 0.01", "In 3.38 -0.99 -1.08 0.00", "In -3.36 -1.00 -1.03 0.00", "O 1.84 -1.92 -2.12 0.00", "O -0.01 -3.06 0.30 0.00", "O -3.10 -0.80 2.01 0.00", "O 3.23 0.96 -1.83 0.00", "O 0.07 1.40 -2.26 0.00", "O -1.66 1.97 2.41 0.03", "O 0.03 -1.08 2.56 0.00", "O -3.21 0.96 -1.89 0.00", "O 0.02 3.09 0.06 0.01", "O 1.72 2.00 2.46 0.00", "O 3.33 -0.81 2.30 0.00"]}, "spin_on_all_atoms_by_element": {"HSE06": {"Ga": 0.0, "In": 0.01, "N": 0.7, "O": 0.3, "Zn": 0.0}, "DD-PBE0": {"Ga": 0.0, "In": 0.01, "N": 0.7, "O": 0.3, "Zn": 0.0}, "r²SCAN": {"Ga": 0.0, "In": 0.01, "N": 0.69, "O": 0.3, "Zn": 0.0}, "PBEsol": {"Ga": 0.0, "In": 0.01, "N": 0.63, "O": 0.35, "Zn": 0.01}, "PBEsol on the mesh": {"Ga": 0.0, "In": 0.01, "N": 0.63, "O": 0.35, "Zn": 0.0}}, "isotopes": {"¹⁷O": {"I": "5/2", "γ/2π_MHz/T": -5.774, "Q_barn": -0.0256, "natural_abundance_percent": 0.038, "tests_on_radicals": {"with s-like spin": {"all_electron_a_in_HSE06_MHz": -275, "VASP's_error_percent": {"HSE06": 3, "r²SCAN": 15, "PBEsol": 6}}, "with pure p spin": {"all_electron_a_in_HSE06_MHz": -58.8, "VASP's_error_percent": {"HSE06": 5, "r²SCAN": 69, "PBEsol": 19}}, "VASP's_error_in_b_in_HSE06_percent": 2}}, "¹⁴N": {"I": "1", "γ/2π_MHz/T": 3.078, "Q_barn": 0.02044, "natural_abundance_percent": 99.632, "tests_on_radicals": {"with s-like spin": {"all_electron_a_in_HSE06_MHz": 127, "VASP's_error_percent": {"HSE06": 2, "r²SCAN": 13, "PBEsol": 5}}, "with pure p spin": {"all_electron_a_in_HSE06_MHz": 26.2, "VASP's_error_percent": {"HSE06": 6, "r²SCAN": 67, "PBEsol": 22}}, "VASP's_error_in_b_in_HSE06_percent": 3}}, "¹¹⁵In": {"I": "9/2", "γ/2π_MHz/T": 9.386, "Q_barn": 0.77, "natural_abundance_percent": 95.71, "tests_on_radicals": {"with s-like spin": {"all_electron_a_in_HSE06_MHz": 3007, "VASP's_error_percent": {"HSE06": -3, "r²SCAN": 0, "PBEsol": 1}}, "with pure p spin": {"all_electron_a_in_HSE06_MHz": -489, "VASP's_error_percent": {"HSE06": -3, "r²SCAN": 2, "PBEsol": -2}}, "VASP's_error_in_b_in_HSE06_percent": 0}}, "⁶⁹Ga": {"I": "3/2", "γ/2π_MHz/T": 10.248, "Q_barn": 0.171, "natural_abundance_percent": 60.108, "tests_on_radicals": {"with s-like spin": {"all_electron_a_in_HSE06_MHz": 1783, "VASP's_error_percent": {"HSE06": -1, "r²SCAN": -3, "PBEsol": 0}}, "with pure p spin": {"all_electron_a_in_HSE06_MHz": -310, "VASP's_error_percent": {"HSE06": 22, "r²SCAN": 31, "PBEsol": 5}}, "VASP's_error_in_b_in_HSE06_percent": -2}}, "⁶⁷Zn": {"I": "5/2", "γ/2π_MHz/T": 2.669, "Q_barn": 0.122, "natural_abundance_percent": 4.1, "tests_on_radicals": {"with s-like spin": {"all_electron_a_in_HSE06_MHz": 577, "VASP's_error_percent": {"HSE06": -2, "r²SCAN": -1, "PBEsol": 0}}, "VASP's_error_in_b_in_HSE06_percent": 3}}}, "about_the_shells": "No symmetry was imposed on the runs. The approximate point group has those of the crystal's operations that keep the nearby atoms within 0.07 Å (0.2 Å in a flexible network, if its bonds match), and the main spins and their couplings within 15%, in HSE06 or on a mesh if one was run. Spins and tensors are averaged over it, since the supercell and its k-point often have less symmetry than the defect. Where they split like nuclei by more than that, the group found is too low. A shell is the nuclei of one element that lie about as far from the defect's middle and whose principal values match within about 5% of the largest, by symmetry or by chance. Its values are their mean, and its place, neighbours and axis are those of one of them. Only the defect's own atoms, those with the most spin and the most strongly coupled are given, and none that lies nearly as close to the defect's image in the next cell. The values are for one frozen structure, whose spin can be gathered on fewer atoms than ESR finds. A real centre that hops or tunnels between like distortions shows their average, and one on another of the host's sites may differ.", "approximate_point_group": "C1", "shells": [{"nucleus": "¹⁷O", "count": 1, "role": "the defect's own", "place_Å": "0.65 0.37 0.32", "from_the_nearest_atom_with_the_most_spin_Å": 1.35, "neighbours": "1 N at 1.35 Å, 1 Zn at 2.10 Å and 1 In at 2.31 Å", "spin_on_each_atom": {"HSE06": 0.254, "DD-PBE0": 0.254, "r²SCAN": 0.253, "PBEsol": 0.275, "PBEsol on the mesh": 0.275}, "spin_in_its_sphere_in_HSE06": {"s": 0.005, "p": 0.204}, "isotropic_a_MHz": {"HSE06": -32.9, "DD-PBE0": -32.5, "r²SCAN": -47.0, "PBEsol": -17.3, "PBEsol on the mesh": -17.3}, "core's_part_of_a_in_HSE06_MHz": 37.2, "axial_b_MHz": {"HSE06": -45.5, "DD-PBE0": -45.5, "r²SCAN": -44.5, "PBEsol": -46.1, "PBEsol on the mesh": -46.2}, "principal_values_in_HSE06_MHz": [-124, 14.2, 10.8], "axis_of_b_in_HSE06": "0.03 0.85 0.52", "quadrupole_coupling_eQVzz/h_MHz": {"HSE06": -11.5, "DD-PBE0": -11.5, "r²SCAN": -11.5, "PBEsol": -10.5, "PBEsol on the mesh": -10.5}, "η_in_HSE06": 0.32}, {"nucleus": "¹⁴N", "count": 1, "role": "the defect's own and the one with the most spin in HSE06", "place_Å": "-0.69 0.43 0.39", "neighbours": "1 O at 1.35 Å, 1 Ga at 2.00 Å and 1 In at 2.23 Å", "spin_on_each_atom": {"HSE06": 0.697, "DD-PBE0": 0.697, "r²SCAN": 0.691, "PBEsol": 0.632, "PBEsol on the mesh": 0.633}, "spin_in_its_sphere_in_HSE06": {"s": 0.021, "p": 0.463}, "isotropic_a_MHz": {"HSE06": 36.1, "DD-PBE0": 35.6, "r²SCAN": 56.6, "PBEsol": 22.6, "PBEsol on the mesh": 22.7}, "core's_part_of_a_in_HSE06_MHz": -36.3, "axial_b_MHz": {"HSE06": 35.9, "DD-PBE0": 35.9, "r²SCAN": 36.3, "PBEsol": 31.8, "PBEsol on the mesh": 31.8}, "principal_values_in_HSE06_MHz": [108, 1.85, -1.46], "axis_of_b_in_HSE06": "0.08 0.87 0.48", "quadrupole_coupling_eQVzz/h_MHz": {"HSE06": -4.71, "DD-PBE0": -4.72, "r²SCAN": -4.73, "PBEsol": -4.19, "PBEsol on the mesh": -4.17}, "η_in_HSE06": 0.9}, {"nucleus": "¹¹⁵In", "count": 1, "place_Å": "-1.53 1.94 -1.01", "from_the_nearest_atom_with_the_most_spin_Å": 2.23, "neighbours": "5 O at 2.10 to 2.27 Å and 1 N at 2.23 Å", "spin_on_each_atom": {"HSE06": -0.002, "DD-PBE0": -0.002, "r²SCAN": -0.003, "PBEsol": 0.0, "PBEsol on the mesh": 0.0}, "spin_in_its_sphere_in_HSE06": {"s": -0.005, "p": -0.003, "d": 0.002}, "isotropic_a_MHz": {"HSE06": -126, "DD-PBE0": -124, "r²SCAN": -144, "PBEsol": -119, "PBEsol on the mesh": -120}, "axial_b_MHz": {"HSE06": 3.51, "DD-PBE0": 3.51, "r²SCAN": 3.49, "PBEsol": 3.57, "PBEsol on the mesh": 3.55}, "principal_values_in_HSE06_MHz": [-133, -126, -119], "quadrupole_coupling_eQVzz/h_MHz": {"HSE06": -90.8, "DD-PBE0": -90.6, "r²SCAN": -84.1, "PBEsol": -84.0, "PBEsol on the mesh": -84.6}, "η_in_HSE06": 0.77}, {"nucleus": "⁶⁹Ga", "count": 1, "place_Å": "-1.49 0.04 2.19", "from_the_nearest_atom_with_the_most_spin_Å": 2.0, "neighbours": "4 O at 1.83 to 2.09 Å and 1 N at 2.00 Å", "spin_on_each_atom": {"HSE06": 0.0, "DD-PBE0": 0.0, "r²SCAN": -0.002, "PBEsol": 0.003, "PBEsol on the mesh": 0.003}, "spin_in_its_sphere_in_HSE06": {"s": -0.004, "p": -0.004, "d": 0.004}, "isotropic_a_MHz": {"HSE06": -76.2, "DD-PBE0": -75.5, "r²SCAN": -84.7, "PBEsol": -63.2, "PBEsol on the mesh": -64.1}, "axial_b_MHz": {"HSE06": 2.43, "DD-PBE0": 2.44, "r²SCAN": 2.49, "PBEsol": 2.69, "PBEsol on the mesh": 2.7}, "principal_values_in_HSE06_MHz": [-79.9, -77.3, -71.4], "axis_of_b_in_HSE06": "0.55 0.79 -0.26", "quadrupole_coupling_eQVzz/h_MHz": {"HSE06": -21.9, "DD-PBE0": -21.9, "r²SCAN": -21.3, "PBEsol": -21.3, "PBEsol on the mesh": -21.3}, "η_in_HSE06": 0.43}, {"nucleus": "¹⁷O", "count": 1, "place_Å": "-1.66 1.97 2.41", "from_the_nearest_atom_with_the_most_spin_Å": 2.72, "neighbours": "2 Ga at 1.88 to 1.95 Å and 2 Zn at 2.00 to 2.25 Å", "spin_on_each_atom": {"HSE06": 0.026, "DD-PBE0": 0.026, "r²SCAN": 0.028, "PBEsol": 0.032, "PBEsol on the mesh": 0.032}, "spin_in_its_sphere_in_HSE06": {"s": 0.002, "p": 0.021}, "isotropic_a_MHz": {"HSE06": -15.6, "DD-PBE0": -15.6, "r²SCAN": -16.7, "PBEsol": -16.4, "PBEsol on the mesh": -16.4}, "core's_part_of_a_in_HSE06_MHz": 3.38, "axial_b_MHz": {"HSE06": -4.61, "DD-PBE0": -4.6, "r²SCAN": -5.14, "PBEsol": -5.35, "PBEsol on the mesh": -5.39}, "principal_values_in_HSE06_MHz": [-24.8, -11.1, -10.9], "axis_of_b_in_HSE06": "-0.34 0.54 0.77", "quadrupole_coupling_eQVzz/h_MHz": {"HSE06": 4.52, "DD-PBE0": 4.52, "r²SCAN": 4.39, "PBEsol": 4.24, "PBEsol on the mesh": 4.21}, "η_in_HSE06": 0.55}, {"nucleus": "¹¹⁵In", "count": 1, "place_Å": "1.58 2.03 -0.99", "from_the_nearest_atom_with_the_most_spin_Å": 3.11, "neighbours": "6 O at 2.08 to 2.31 Å", "spin_on_each_atom": {"HSE06": 0.002, "DD-PBE0": 0.002, "r²SCAN": 0.003, "PBEsol": 0.004, "PBEsol on the mesh": 0.004}, "spin_in_its_sphere_in_HSE06": {"p": 0.001, "d": 0.001}, "isotropic_a_MHz": {"HSE06": 11.2, "DD-PBE0": 11.4, "r²SCAN": 11.7, "PBEsol": 20.9, "PBEsol on the mesh": 20.8}, "axial_b_MHz": {"HSE06": 1.81, "DD-PBE0": 1.82, "r²SCAN": 1.81, "PBEsol": 2.27, "PBEsol on the mesh": 2.26}, "principal_values_in_HSE06_MHz": [14.8, 9.56, 9.17], "axis_of_b_in_HSE06": "-0.33 -0.40 0.86", "quadrupole_coupling_eQVzz/h_MHz": {"HSE06": 181, "DD-PBE0": 181, "r²SCAN": 170, "PBEsol": 170, "PBEsol on the mesh": 171}, "η_in_HSE06": 0.47}, {"nucleus": "¹¹⁵In", "count": 1, "place_Å": "-3.36 -1.00 -1.03", "from_the_nearest_atom_with_the_most_spin_Å": 3.34, "neighbours": "5 O at 2.03 to 2.18 Å", "spin_on_each_atom": {"HSE06": 0.003, "DD-PBE0": 0.004, "r²SCAN": 0.004, "PBEsol": 0.006, "PBEsol on the mesh": 0.006}, "spin_in_its_sphere_in_HSE06": {"d": 0.001}, "isotropic_a_MHz": {"HSE06": -6.25, "DD-PBE0": -6.19, "r²SCAN": -2.45, "PBEsol": 13.7, "PBEsol on the mesh": 12.5}, "axial_b_MHz": {"HSE06": 1.12, "DD-PBE0": 1.13, "r²SCAN": 1.19, "PBEsol": 1.75, "PBEsol on the mesh": 1.74}, "principal_values_in_HSE06_MHz": [-7.42, -7.32, -4.02], "axis_of_b_in_HSE06": "0.63 0.48 0.62", "quadrupole_coupling_eQVzz/h_MHz": {"HSE06": 374, "DD-PBE0": 374, "r²SCAN": 351, "PBEsol": 350, "PBEsol on the mesh": 350}, "η_in_HSE06": 0.61}, {"nucleus": "⁶⁷Zn", "count": 1, "place_Å": "1.61 0.05 2.16", "from_the_nearest_atom_with_the_most_spin_Å": 2.92, "neighbours": "4 O at 1.93 to 2.10 Å", "spin_on_each_atom": {"HSE06": 0.001, "DD-PBE0": 0.001, "r²SCAN": 0.001, "PBEsol": 0.003, "PBEsol on the mesh": 0.003}, "spin_in_its_sphere_in_HSE06": {"d": 0.001}, "isotropic_a_MHz": {"HSE06": -1.69, "DD-PBE0": -1.63, "r²SCAN": -2.03, "PBEsol": -1.35, "PBEsol on the mesh": -1.27}, "axial_b_MHz": {"HSE06": 0.33, "DD-PBE0": 0.33, "r²SCAN": 0.35, "PBEsol": 0.46, "PBEsol on the mesh": 0.46}, "principal_values_in_HSE06_MHz": [-2.2, -1.82, -1.03], "axis_of_b_in_HSE06": "0.45 -0.51 0.73", "quadrupole_coupling_eQVzz/h_MHz": {"HSE06": 17.1, "DD-PBE0": 17.1, "r²SCAN": 16.6, "PBEsol": 16.2, "PBEsol on the mesh": 16.2}, "η_in_HSE06": 0.3}], "agreement_between_methods": {"about": "Each is against HSE06. The overlap is 1 − Σ|s − s′|/Σ(|s| + |s′|) over all atoms, and is 1 where their spins are the same. The counts and the mean are over the shells above that have a principal value of 5 MHz or more in HSE06, and the mean is of the changes' sizes, in the principal value whose axis lies nearest to that of HSE06's largest. DD-PBE0 has nearly HSE06's share of exact exchange in this host, so their agreement is little test.", "DD-PBE0": {"overlap_of_the_atoms'_spins": 1.0, "shells_with_the_same_sign_of_a": "7 of 7", "same_strongest_shell": true, "mean_change_in_the_largest_principal_value_percent": 1}, "r²SCAN": {"overlap_of_the_atoms'_spins": 0.99, "shells_with_the_same_sign_of_a": "7 of 7", "same_strongest_shell": true, "mean_change_in_the_largest_principal_value_percent": 17}, "PBEsol": {"overlap_of_the_atoms'_spins": 0.94, "shells_with_the_same_sign_of_a": "6 of 7", "same_strongest_shell": true, "mean_change_in_the_largest_principal_value_percent": 56}}, "host_crystal": {"space_group": "P2/m", "primitive_cell_Å": ["6.6346 0.0248 0.0275", "-1.6479 2.8543 0.0000", "1.6985 0.9806 8.6074"], "supercell_matrix": [[-2, -3, 1], [0, 3, -1], [-1, -3, -1]], "nearest_image_Å": 13.2}, "run_times": ["a rough start in PBEsol or PBEsol+U, an HSE06 relaxation, and the couplings in HSE06 and then in the three other methods, and in PBEsol on a mesh, in VASP (167 atoms): 19,491 s on 32 vCPUs (AMD EPYC)."]}